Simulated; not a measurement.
{"formula": "EuPtIn4", "space_group": "Cmcm", "property": "magnetic ground state among collinear orders", "method": {"name": "r²SCAN", "program": "dft", "known_error": "On compounds whose moments are Eu's in our tests, it told rightly whether a magnet has a net moment or is an antiferromagnet in 40 of 65, gave a net moment to 25 of the 51 antiferromagnets, and gave moments to all 6 that have no magnetic order. Its competing phases and elements may have used one too. Put on one zero, their energies agreed within 0.13 meV per atom in nine of ten, but about one magnetic run in fifty ended in another state."}, "notes": ["The moments are spins alone, and a site's is that within a sphere whose radius is about 0.4 of its atom's shortest bond.", "The values with spin–orbit coupling rest on a further run, with no atom moved and the spins started along c. All the others leave it out.", "r²SCAN puts Eu's filled 4f levels too high, which narrows the gap of a compound of divalent Eu or closes it, and its volume can be 5% too small.", "r²SCAN can choose the wrong magnetic order in a metal."], "caution": "Some of these results are doubtful; see the notes after them.", "values": {"magnetic_order": "antiferromagnetic", "kind_of_order_is_decided_in_this_method": true, "net_moment_μB_per_formula_unit": 0.0, "site_moments_μB": {"Eu": [6.84, -6.84]}, "with_spin_orbit": {"sizes_of_spin_moments_μB": {"Eu": 6.8}}, "without_it_on_the_same_k_points": {"sizes_of_spin_moments_μB": {"Eu": 6.84}}, "list_of_orders": [{"order": "the ground state's order (spins opposed in all of the Eu–Eu pairs at 4.57 Å, half at 5.63 Å and half at 6.08 Å)", "energy_meV_per_magnetic_atom": -12.2}, {"order": "spins opposed in all of the Eu–Eu pairs at 4.57 Å, none at 5.63 Å and half at 6.08 Å", "energy_meV_per_magnetic_atom": -9.9}, {"order": "spins opposed in none of the Eu–Eu pairs at 4.57 Å, all at 5.63 Å and all at 6.08 Å", "energy_meV_per_magnetic_atom": -7.8}, {"order": "spins opposed in none of the Eu–Eu pairs at 4.57 Å, all at 5.63 Å and none at 6.08 Å", "energy_meV_per_magnetic_atom": -6.8}, {"order": "parallel spins", "energy_meV_per_magnetic_atom": 0}]}, "structure": {"cell": {"a": 4.554, "b": 17, "c": 7.415}, "sites": [["Eu", "4c", 0, 0.3752, 0.25], ["Pt", "4c", 0, 0.7236, 0.25], ["In", "4a", 0, 0, 0], ["In", "4c", 0, 0.5661, 0.25], ["In", "8f", 0, 0.1835, 0.0475]], "relaxed_in": "r²SCAN", "starting_structure": "a calculated one from the Open Quantum Materials Database"}, "ground_state": {"method": "r²SCAN", "program": "dft", "energy_above_hull_meV_per_atom": 0}, "notes_on_the_results": {"notes": ["By their coarse meshes of k-points, the list's energies can be several meV off.", "Spins are opposed in all of the Eu–Eu pairs at 4.55 Å and in half at 5.63 Å. The spins form (111) layers 0.9 to 2.8 Å apart, two up and two down.", "This is the lowest state found from eight collinear starts. The list's distances and energies, per Eu, are from rougher runs with fewer k-points, on the structure relaxed from parallel spins. With the two compared states relaxed and with the full k-points, this state lies 11.9 meV per Eu below parallel spins. The list leaves out further states, from −4.6 up.", "Spin–orbit coupling takes the ground state's density of states at the Fermi level from 0.39 to 0.47 per eV per atom."]}}